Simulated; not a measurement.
{"formula": "Fr2PtCl6", "space_group": "Fm-3m", "property": "electric field gradients and quadrupole couplings", "method": {"name": "r²SCAN+rVV10", "program": "dft", "known_error": "In our tests on 74 crystals, 83 quadrupole couplings of various elements lay typically 10% from the measured ones, and within 25% four times in five, though small ones can be far off."}, "notes": ["The gradients are for atoms at rest. Vzz is the tensor's principal value of largest size. A coupling is the size of eQVzz/h, for the isotope's tabulated quadrupole moment Q (Stone, IAEA, INDC(NDS)-0833, 2021).", "Spin–orbit coupling is left out, which can move the gradients at and beside Pt. In our tests it moved some heavy elements' by next to nothing, and Bi's in Bi₂Se₃ by over half.", "The remaining notes are on the crystal's structure and ground state.", "Nearly all the compounds of Fr from which the hull is built are copies of like elements' compounds, so a missing competing phase is likelier than usual.", "In our tests on compounds of Rh, Ir, Pd, Pt or Au with oxygen or a halogen, the gap in r²SCAN+rVV10 was typically 30 to 50% narrower than HSE06's, which may itself be too wide.", "With spin–orbit coupling a gap in r²SCAN+rVV10 is usually too narrow, so it needn't be nearer the real one than the gap without."], "values": {"sites": {"Fr": {"Vzz_1e21_V_per_m2": 0.0}, "Pt": {"Vzz_1e21_V_per_m2": 0.0}, "Cl": {"Vzz_1e21_V_per_m2": 27.4, "asymmetry": 0.0, "Vzz_axis": "along ⟨100⟩ (towards a neighbouring Pt)", "isotope": "35Cl", "quadrupole_coupling_size_MHz": 54.1, "highest_NQR_line_MHz": 27.0}}}, "structure": {"cell": {"a": 10.314}, "sites": [["Fr", "8c", 0.25, 0.25, 0.25], ["Pt", "4a", 0, 0, 0], ["Cl", "24e", 0.2268, 0, 0]], "relaxed_in": "r²SCAN+rVV10", "starting_structure": "a guess, made by putting other elements into another crystal's structure, with its cell estimated from like compounds, by learned potentials and a fit to DFT's volumes"}, "ground_state": {"method": "r²SCAN+rVV10", "program": "dft", "energy_above_hull_meV_per_atom": 0, "magnetic_order": "none"}, "notes_on_the_results": {"notes": ["Among the atoms of Cl, Vzz lies along 3 different directions.", "By Löwdin's projections, Cl's p orbital along the axis of Vzz holds 1.52 electrons, and the two across it 1.97 each on average. These counts move charge from anions to cations, so they compare only between sites with like neighbours, and to about 0.03 electron. In our tests such counts followed large changes of a gradient, but not always those of about 10%."]}, "run_times": {"this_property": ["r²SCAN+rVV10 single point with electric field gradients (9 atoms, 5×5×5 k-mesh): 20 s on 4 vCPUs (Intel Xeon).", "r²SCAN+rVV10 single point (9 atoms, 5×5×5 k-mesh): 21 s on 4 vCPUs (Intel Xeon).", "Together these used 2.7 vCPU-minutes."]}}